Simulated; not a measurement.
{"series": "Scattering at Ru(10-11), ending in Ru that lies 0.34 Å above the next layer, under a thin layer or a sheet", "what_changes": "the layer", "about": "These values are gathered from the members' own records, and the series may have further members that aren't given here. A pair of members is compared in the methods that have both. The methods disagree on it if two put it in opposite orders, each by more than any stated margin, and it's otherwise too close to tell if one is within that margin. Signs are counted likewise. A percentage is null where the mean size is within the margin. Agreement between methods doesn't show that they're right.", "quantities": [{"quantity": "drift_lost", "methods_and_checks": ["Plane-wave PAW DFT in the DFT code gave the probabilities with which the face reflects each Bloch state at the Fermi level of a half-infinite crystal into each other one. Boltzmann's equation then gave what that costs a current along the face, with the crystal's own band velocities and one mean free path for all states. Nothing is fitted. Structures were relaxed in r²SCAN (with rVV10 under a sheet), in cells about 1 nm wide, but for steps and ordered layers. A learned potential first relaxed any defects and roughness, and annealed or melted any cover that was laid at random, which may have ordered. All methods share those structures. Faces and their endings were chosen by their geometry, and not by their energies. drift_lost is 0 for a face that keeps every electron's velocity along it, and 1 for a diffuse one, and it passes 1 where electrons are turned back. One minus it is the specularity that gives a thick film the same resistivity under Fuchs' boundary condition on this crystal's own Fermi surface. That isn't the one that the free-electron formula would fit, nor the share that keeps its wavevector. The added resistivity times the thickness is for one such face on a film that is much thicker than the mean free path, and doesn't depend on that path. Both are means over the current's directions in the face, unless one is named. A point defect's cross-section is the rise in drift_lost over the flat bare face's, times the area for each defect. The atoms are frozen. Left out are roughness on scales beyond the cell, any conduction by surface states or by a covering layer itself, collisions while an electron lingers at the face, and a thin film's own quantised bands. This method missed its lab check. The main method differed from 14 measured rises in resistivity of thin single-crystal films, of 6 elemental metals, by a factor of 1.8 on average (all too low), with a guessed roughness or cover and the other face diffuse. In the one magnet it was over fourfold too low. It differed from 12 measured effects of covering or roughening a face by a factor of 2.0 on average, and on differences between one metal's covers did hardly better than predicting none. Nearly all of those measurements are from one laboratory. No compound has a firm check. Earlier calculations of scattering at faces missed too. For adsorbates in eight small cells, a cutoff of 570 eV, a thicker slab and a denser self-consistent mesh each moved drift_lost by at most 1.5%, four times the summed k-points by at most 3% (but one bare face's by 7%), and a deeper and finer relaxation by at most 6%. Cells 1.5 times as wide moved it by at most 3% for four rough faces and by +13% for an oxidised one, and raised four lone adsorbates' cross-sections by 0 to 23%. A smearing of 0.2 eV can itself change a face's reflections. Quantum wave packets, in tight-binding models fitted to DFT, were run on wide unrelaxed films 4 to 10 nm thick, with a lifetime of 15 fs. Their rise over the bulk's resistivity was the following multiple of this model's for the same finite film: 1.07 to 1.4 for rough Cu(111) and Cu(100), 1.4 to 1.6 for rough Rh(111), 1.6 to 2.4 for rough Mo(100), 0.8 to 0.9 for flat Cu(111), 1.2 to 1.3 for flat Rh(111), and 1.6 to 1.9 for flat Mo(100). On flat Cu(100) they gave a rise of 2 to 4%, where this model gives under 0.5%."], "members": [{"member": "flat and bare", "r²SCAN": 0.522, "PBEsol": 0.519, "LAK": 0.525}, {"member": "a thin quenched layer of Al2O3", "r²SCAN": 0.78, "PBEsol": 0.778, "LAK": 0.788}, {"member": "a thin quenched layer of RuO2", "note": "Its two samples' drift_lost differs by 0.06.", "r²SCAN": 0.864, "PBEsol": 0.869, "LAK": 0.865}, {"member": "a thin quenched layer of SiO2", "note": "Its two samples' drift_lost differs by 0.06.", "r²SCAN": 0.85, "PBEsol": 0.851, "LAK": 0.854}, {"member": "a thin quenched layer of TiN", "note": "So thin a layer of TiN can crystallise as it cools, and its scattering then hangs on how its count of atoms fits the cell. Sample 1 of the layer is at least partly crystalline: in its most ordered slice of 16 heavy atoms, the strongest Bragg peak off the normal is 0.81 of the way from that of random places to a lattice's. Its two samples' drift_lost differs by 0.06.", "r²SCAN": 0.855, "PBEsol": 0.858, "LAK": 0.859}], "agreement": {"margin": 0.02, "all methods": {"on_each_member's_sign": {"agree": 5, "disagree": 0}, "on_each_pair's_order": {"agree": 7, "disagree": 0, "too_close_to_tell": 3}}, "PBEsol against r²SCAN": {"on_each_member's_sign": {"agree": 5, "disagree": 0}, "on_each_pair's_order": {"agree": 7, "disagree": 0, "too_close_to_tell": 3}, "mean_difference": 0.0008, "mean_absolute_difference_as_percent_of_the_mean_size": 0.4, "mean_absolute_difference_in_changes_between_members_as_percent_of_their_mean_size": 2.8}, "LAK against r²SCAN": {"on_each_member's_sign": {"agree": 5, "disagree": 0}, "on_each_pair's_order": {"agree": 7, "disagree": 0, "too_close_to_tell": 3}, "mean_difference": 0.004, "mean_absolute_difference_as_percent_of_the_mean_size": 0.5, "mean_absolute_difference_in_changes_between_members_as_percent_of_their_mean_size": 2.0}}}]}